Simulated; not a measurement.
{"formula": "C30H39N3O7", "space_group": "P1", "property": "band gap", "method": {"name": "HSE06, without phonons or spin–orbit coupling, but for the values that name the coupling", "program": "dft", "known_error": "In our tests on crystals of molecules or rare-gas atoms, HSE06's gap was 2 to 4.6 eV narrower than our G₀W₀'s and 3.8 narrower than one measured band gap, though 0.3 above one edge of absorption."}, "notes": ["Coordinates of k are in the reciprocal axes of the conventional cell."], "values": {"band_gap_eV": 5.4, "gap_type": "indirect", "valence_top_at": "zone-boundary point k = (0, 0.5, 0)", "conduction_bottom_at": "zone-boundary point k = (0.5, −0.5, 0.5)", "least_direct_gap_eV": 5.44, "least_direct_gap_at": "zone-boundary point k = (0.5, −0.5, 0)", "band_gap_with_spin_orbit_eV": 5.4}, "structure": {"cell": {"a": 6.19, "b": 9.501, "c": 13.078, "alpha": 108.15, "beta": 93.72, "gamma": 105.88}, "sites": [["C", "1a", 0, 0, 0], ["C", "1a", -0.0022, 0.2101, 0.4821], ["C", "1a", 0.0116, 0.1353, 0.1051], ["C", "1a", 0.0273, 0.1759, 0.2974], ["C", "1a", 0.0619, 0.6381, 0.6927], ["C", "1a", 0.1133, 0.0618, 0.9157], ["C", "1a", 0.1123, 0.6107, 0.7886], ["C", "1a", 0.1392, 0.6395, 0.5063], ["C", "1a", 0.1967, 0.6154, 0.6116], ["C", "1a", 0.2974, 0.5596, 0.8048], ["C", "1a", 0.3548, 0.9486, 0.2828], ["C", "1a", 0.385, 0.5665, 0.6289], ["C", "1a", 0.4343, 0.5385, 0.7245], ["C", "1a", 0.5011, 0.59, 0.2624], ["C", "1a", 0.5065, 0.7394, 0.2411], ["C", "1a", 0.5122, 0.1394, 0.6403], ["C", "1a", 0.5418, 0.0187, 0.6727], ["C", "1a", 0.581, 0.6212, 0.3822], ["C", "1a", 0.6239, 0.4665, 0.096], ["C", "1a", 0.6599, 0.2004, 0.5781], ["C", "1a", 0.7264, 0.3597, 0.9113], ["C", "1a", 0.7206, 0.9603, 0.6437], ["C", "1a", 0.7594, 0.8902, 0.9506], ["C", "1a", 0.8211, 0.4454, 0.0324], ["C", "1a", 0.8336, 0.644, 0.3907], ["C", "1a", 0.8393, 0.1423, 0.5482], ["C", "1a", 0.8531, 0.2272, 0.0873], ["C", "1a", 0.8529, 0.5279, 0.2825], ["C", "1a", 0.869, 0.0223, 0.5821], ["C", "1a", 0.9781, 0.6103, 0.0518], ["H", "1a", 0.0155, 0.5645, 0.2564], ["H", "1a", 0.0164, 0.125, 0.8851], ["H", "1a", 0.0336, 0.6761, 0.1385], ["H", "1a", 0.0047, 0.6286, 0.8504], ["H", "1a", 0.123, 0.3886, 0.063], ["H", "1a", 0.1025, 0.9352, 0.0254], ["H", "1a", 0.1283, 0.6047, 1.0132], ["H", "1a", 0.121, 0.9644, 0.846], ["H", "1a", 0.1735, 0.2171, 0.5071], ["H", "1a", 0.1876, 0.2121, 0.1291], ["H", "1a", 0.1876, 0.5573, 0.4398], ["H", "1a", 0.2171, 0.9754, 0.3242], ["H", "1a", 0.2325, 0.7586, 0.5105], ["H", "1a", 0.2861, 0.1395, 0.9502], ["H", "1a", 0.3359, 0.5365, 0.8791], ["H", "1a", 0.3278, 0.5095, 0.2359], ["H", "1a", 0.3206, 0.9352, 0.1969], ["H", "1a", 0.3764, 0.1877, 0.6652], ["H", "1a", 0.4274, 0.9709, 0.7215], ["H", "1a", 0.4919, 0.5478, 0.5667], ["H", "1a", 0.5172, 0.038, 0.3211], ["H", "1a", 0.5017, 0.5163, 0.4005], ["H", "1a", 0.5798, 0.4989, 0.7358], ["H", "1a", 0.5419, 0.7199, 0.4371], ["H", "1a", 0.6174, 0.2421, 0.8984], ["H", "1a", 0.6258, 0.4197, 0.8802], ["H", "1a", 0.6387, 0.2955, 0.5532], ["H", "1a", 0.6544, 0.9489, 0.9202], ["H", "1a", 0.671, 0.8432, 0.008], ["H", "1a", 0.7445, 0.867, 0.6695], ["H", "1a", 0.7665, 0.7921, 0.8813], ["H", "1a", 0.8673, 0.3524, 0.8659], ["H", "1a", 0.829, 0.4136, 0.2906], ["H", "1a", 0.8171, 0.983, 0.1803], ["H", "1a", 0.8862, 0.6726, 0.0179], ["H", "1a", 0.9304, 0.7631, 0.3966], ["H", "1a", 0.9144, 0.6748, 0.6796], ["H", "1a", 1.0102, 0.978, 0.5608], ["H", "1a", 0.9932, 0.3265, 0.4894], ["O", "1a", 0.1694, 0.3048, 0.3266], ["O", "1a", 0.3607, 0.803, 0.2939], ["O", "1a", 0.4391, 0.4539, 0.0461], ["O", "1a", 0.648, 0.1823, 0.0901], ["O", "1a", 0.6277, 0.7947, 0.1855], ["O", "1a", 0.9016, 0.6149, 0.4851], ["O", "1a", 0.9265, 0.111, 0.3685], ["N", "1a", 0.6642, 0.5227, 0.2063], ["N", "1a", 0.9543, 0.3604, 0.0698], ["N", "1a", 0.9534, 0.0788, 0.1938]], "relaxed_in": "r²SCAN+rVV10", "starting_structure": "a measured one from the Crystallography Open Database"}, "ground_state": {"method": "r²SCAN+rVV10", "program": "dft", "energy_above_hull_meV_per_atom": 157, "band_gap_eV": 4.26, "magnetic_order": "none"}, "notes_on_the_results": {"notes": ["Spin–orbit coupling doesn't change the gap in r²SCAN on this structure, and so is taken not to change HSE06's.", "The remaining notes are on the crystal's structure and ground state.", "Its volume ends 6% smaller than in the measured structure from which it began. The calculation leaves out thermal and zero-point expansion."]}, "run_times": {"this_property": ["HSE06 single point with band energies (79 atoms, 12 k-points, bands at 6 k-points): 82 s on 32 vCPUs (Intel Xeon).", "r²SCAN single point, 2 runs (79 atoms): 12 s (18 k-points) and 35 s (72 k-points) on 16 vCPUs (AMD EPYC).", "r²SCAN single point with band energies, 2 runs (79 atoms, 18 k-points): 51 s (bands at 73 k-points) and 70 s (bands at 110 k-points) on 16 vCPUs (AMD EPYC).", "r²SCAN+SOC single point with band energies (79 atoms, 18 k-points, with a search for the band edges over many further k-points): 2.3 min on 16 vCPUs (AMD EPYC).", "Together these used 2.1 vCPU-hours.", "Of these, the runs added for a study of the band edges with spin–orbit coupling (methods run: r²SCAN, r²SCAN+SOC) used 82 vCPU-minutes.", "A calculation may also rest on runs that weren't added for it."]}}